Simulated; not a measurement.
{"formula": "Na3LiBr4", "space_group": "Cmmm", "property": "effective masses", "method": {"name": "r²SCAN+rVV10 without spin–orbit coupling or phonons, as the bare bands' conductivity masses, averaged over each edge's carriers at 300 K", "program": "The DFT code and BoltzTraP2 26.3.1", "known_error": "In our tests against HSE06 with spin–orbit coupling, r²SCAN's mean masses were 8% off for the electrons of 12 semiconductors and 13% off for the holes of nine, which were mostly too light."}, "notes": ["A carrier's mass is the harmonic mean over directions.", "The distance to the next band is the least at one k-point, among the states within 0.1 eV of the edge.", "The remaining notes are on the crystal's structure and ground state.", "The gap of a halide in r²SCAN+rVV10 is typically 25 to 35% too narrow, by our tests."], "structure": {"cell": {"a": 8.208, "b": 11.585, "c": 4.092}, "sites": [["Na", "2a", 0, 0, 0], ["Na", "4f", 0.25, 0.25, 0.5], ["Li", "2b", 0.5, 0, 0], ["Br", "4h", 0.2621, 0, 0.5], ["Br", "4i", 0, 0.2567, 0]], "relaxed_in": "r²SCAN+rVV10", "starting_structure": "a calculated one from the Alexandria database"}, "values": {"electron_mass_mₑ": 0.34, "electron_density_of_states_mass_mₑ": 0.33, "effective_density_of_conduction_states_at_300_K_per_cm3": 4.9e+18, "conduction_bottom_at": "Γ", "distance_to_the_next_conduction_band_eV": 1.38, "hole_mass_mₑ": 2.2, "hole_masses_by_direction_mₑ": {"along c": 2.1, "along b": 2.2, "along a": 2.4}, "hole_density_of_states_mass_mₑ": 5.7, "effective_density_of_valence_states_at_300_K_per_cm3": 3.4e+20, "valence_top_at": "Γ", "distance_to_the_next_valence_band_eV": 0.0}, "ground_state": {"method": "r²SCAN+rVV10", "program": "dft", "energy_above_hull_meV_per_atom": 11, "magnetic_order": "none"}, "run_times": {"this_property": ["r²SCAN+rVV10 single point with band energies (8 atoms, 54 k-points, bands at 54 k-points): 11 s on 4 vCPUs (Intel Xeon).", "r²SCAN+rVV10 single point with band energies, 5 runs (8 atoms, 54 k-points): from 5 s (bands at 320 k-points) to 8 s (bands at 129 k-points) on 16 vCPUs (Intel Xeon), summing to 34 s.", "BoltzTraP2, band interpolation and Boltzmann transport (8 atoms, 8 bands, 689 irreducible k-points): 42 s on 4 vCPUs (Intel Xeon).", "Together these used 13 vCPU-minutes."]}}